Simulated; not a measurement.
{"formula": "Zr2Ni4Al3", "space_group": "Cmce", "property": "orbital make-up of the electronic states", "method": {"name": "r²SCAN, with Löwdin's projections of the states", "program": "our DFT code", "known_error": "In our tests on 61 crystals, our DFT code and VASP agreed within 0.05 eV on a centre and 1 point on a share nine times in ten, but another choice of orbitals often changes a share by 10 to 60% of itself, and typically moves a centre by 0.1 eV, or by 0.3 for an early metal's d and 0.7 for a metal's p."}, "notes": ["Our DFT code projects the states on free atoms' orbitals, made orthogonal by Löwdin's method, and our own script averages over energy, so counts and shares are approximate.", "A shell's centre is the mean energy of the middle 80% of its filled states, over all its element's atoms, and its marks are the means around their 10% and 90% points. Its count includes its share of the bonds, so a formally empty shell has one too.", "Energies are from the Fermi level, and states are counted down to −12 eV, or −17 for Zr 4d and Al 3p. A shell may have gaps between its marks, so its centre is a mean and needn't be a level. Weight in a distant band can pull a mark far out, and the centre too.", "Densities of states are of both spins, and are converged to about 5%, except beside narrow peaks and in dips. Those at the Fermi level are averaged over about 0.1 eV, so beside a steep edge they take in its tail.", "The rest of the states lies in shells that aren't named, such as most elements' outer s, or in no orbital, as between the atoms. Most metals' empty p shells aren't projected on, so their neighbours' counts and shares take in part of that weight."], "values": {"filled_shells": {"Zr 4d": {"electrons_per_atom": 3.0, "centre_eV": -2.33, "lower_mark_eV": -5.2, "upper_mark_eV": -0.3}, "Ni 3d": {"electrons_per_atom": 8.9, "centre_eV": -2.25, "lower_mark_eV": -3.5, "upper_mark_eV": -1.1}, "Al 3p": {"electrons_per_atom": 2.5, "centre_eV": -3.37, "lower_mark_eV": -6.6, "upper_mark_eV": -0.7}}, "states_at_the_fermi_level_per_eV_per_atom": 0.77, "mean_states_per_eV_per_atom_in_ranges_from_the_fermi_level": {"−1.5 to 0 eV": 0.77, "−0.3 to 0 eV": 0.72, "0 to 0.3 eV": 0.65, "0 to 1.5 eV": 0.61}, "shares_at_the_fermi_level_percent": {"Ni 3d": 36, "Zr 4d": 34, "Al 3p": 18, "the rest": 11}, "states_at_the_fermi_level_per_eV_per_atom_of_its_element": {"Zr 4d": 1.18, "Ni 3d": 0.62, "Al 3p": 0.42}}, "structure": {"cell": {"a": 5.173, "b": 14.478, "c": 6.901}, "sites": [["Zr", "8f", 0, 0.1024, 0.4086], ["Ni", "8e", 0.25, 0.4325, 0.25], ["Ni", "8f", 0, 0.1717, 0.0185], ["Al", "4a", 0, 0, 0], ["Al", "8e", 0.25, 0.2667, 0.25]], "relaxed_in": "r²SCAN", "starting_structure": "a calculated one from the Alexandria database"}, "ground_state": {"method": "r²SCAN", "program": "our DFT code", "energy_above_hull_meV_per_atom": 85, "magnetic_order": "none"}, "notes_on_the_results": {"notes": ["Within 1.5 eV of the Fermi level the density of states, per eV and atom and averaged over about 0.1 eV, is highest (1.45) at the lower end of that range. Within 1.5 eV of the Fermi level it is lowest (0.38) at the upper end of that range."]}, "run_times": {"this_property": ["Our DFT code, r²SCAN single point with density of states (18 atoms, 245 k-points, 1,960-point k-mesh for the density of states): 83 s on 16 vCPUs (Intel Xeon)."]}}